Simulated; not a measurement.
{"formula": "VOCl", "space_group": "Pmmn", "property": "relaxed structure and ground state", "method": {"name": "PBE0", "program": "dft", "in_general": "The crystal is relaxed with density functional theory in a plane-wave PAW code, using PBE0, a hybrid functional with a quarter of exact exchange, with spin. DFT starts from a learned potential's guess (PET-MAD or PET-OMat) where that lies near the starting structure, and from the starting structure too where the guess goes far. A few collinear magnetic orders are tried wherever a moment survives, and the relaxation keeps the starting symmetry unless such an order lowers it. All this is at 0 K, for perfectly ordered crystals, without zero-point energy, spin–orbit coupling, a Hubbard U or long-range dispersion forces. Here r²SCAN relaxes each crystal first and searches its magnetic orders. PBE0 then relaxes it again on a coarser k-mesh, and its energy is corrected to the usual mesh by the change that r²SCAN shows between the two. In HSE06, where we tested it, that leaves an error of about 2 meV per atom in an insulator, and up to 20 in a metal. Where both functionals give a crystal no moments and a gap of over 0.15 eV, and r²SCAN shows that the coarser mesh displaces its structure, that is corrected in the same way."}, "values": {"volume_Å3_per_atom": 18.47, "density_g_per_cm3": 3.07, "band_gap_eV": 3.83, "least_direct_gap_eV": 3.91, "magnetic_order": "antiferromagnetic", "net_spin_moment_μB_per_formula_unit": 0.0, "largest_atomic_spin_moment_μB": 1.52}, "structure": {"origin_choice": 2, "cell": {"a": 3.303, "b": 3.758, "c": 8.93}, "sites": [["V", "2a", 0.25, 0.25, 0.1025], ["O", "2b", 0.25, 0.75, 0.0404], ["Cl", "2b", 0.25, 0.75, 0.707]], "relaxed_in": "PBE0", "starting_structure": "a measured one from the Crystallography Open Database", "before_relaxation": {"space_group": "Pmmn", "origin_choice": 2, "cell": {"a": 3.3, "b": 3.78, "c": 7.91}, "sites": [["V", "2a", 0.25, 0.25, 0.1148], ["O", "2b", 0.25, 0.75, 0.0458], ["Cl", "2b", 0.25, 0.75, 0.6721]]}}, "measured": ["Measured at an unlisted temperature: a = 3.300 Å, b = 3.780 Å and c = 7.910 Å (Haase and Brauer, Acta Crystallographica B 31, 2521, 1975; COD 2106692). The relaxed volume is 12.3% larger. In the measured cell, the relaxed fractional coordinates put every atom within 0.28 Å of its measured place."], "notes_on_the_results": {"notes": ["Relaxed VOCl: space group Pmmn, 6 atoms in the primitive cell, 18.47 Å³ per atom, 3.07 g/cm³", "Neighbours: V has 4 O (2 at 1.96 and 2 at 2.09 Å) and 2 Cl at 2.37 Å [VO₄Cl₂ octahedron, angles 80 to 105°]. O has 4 V (2 at 1.96 and 2 at 2.09 Å). Cl has 2 V at 2.37 Å (88° apart). The shortest V–V distance is 3.10 Å.", "The strongest bonds, judged by their lengths, form layers, and the shortest contact between those is Cl–Cl at 4.46 Å.", "DFT ends in this structure both from the starting structure and from a learned potential's guess.", "Formation energy: −2.377 eV per atom, from bcc V (space group Im-3m), O₂ molecules and Cl₂ molecules.", "Magnetism: antiferromagnetic, with no net moment. Spins are opposed in half of the V–V pairs at 3.10 Å and in all at 3.30 Å. The spins form alternating (110) layers, 2.5 Å apart. The pairs that O bridges at over 140° are V–O–V at 3.76 Å (147°), all opposed. The moments within atomic spheres, whose radii are about 0.4 of each atom's shortest bond and so grow with it, are V ±1.52 μB. r²SCAN searched the magnetic orders from nine collinear starts, and its best with opposed spins was then relaxed in PBE0, as were parallel spins. In PBE0 it lies 18.3 meV per V below them, give or take 12 on these k-meshes. So that difference isn't given as the energy between orders. In r²SCAN itself, the best order with opposed spins lies 17.2 meV per V below parallel spins.", "This order strains the crystal by up to 0.3%, which is averaged out in the structure above.", "r²SCAN had relaxed the crystal to 16.99 Å³ per atom.", "Band gap (PBE0): 3.83 eV, indirect. The least direct gap is 3.91 eV. That is in the zone of the magnetic cell, which is twice as large as the crystal's primitive cell and folds its bands. On this structure r²SCAN's gap is 0.90 eV, and its least direct gap is 0.95 eV."]}, "run_times": {"this_calculation": ["r²SCAN single point, 18 runs: from 4 s (6 atoms, 120 k-points, light settings) to 23 s (6 atoms, 80 k-points, spin-polarised) on 4 vCPUs, summing to 2.9 min.", "r²SCAN single point, 2 runs (spin-polarised): 6 s (24 atoms, 32 k-points, light settings) and 6 s (12 atoms, 180 k-points) on 16 vCPUs.", "r²SCAN relaxation, 4 runs (spin-polarised): from 4 s (6 atoms, 384 k-points, 2 steps) to 15 s (12 atoms, 96 k-points, 8 steps) on 16 vCPUs, summing to 40 s.", "r²SCAN relaxation, 2 runs (6 atoms, spin-polarised): 7 s (192 k-points, 2 steps) and 8 s (100 k-points, 5 steps) on 4 vCPUs (AMD EPYC).", "PBE0 single point, 3 runs (spin-polarised): from 11 s (12 atoms, 32 k-points) to 18 s (12 atoms, 48 k-points) on 16 vCPUs (AMD EPYC), summing to 42 s.", "PBEsol+U single point, 4 runs (spin-polarised): from 7 s to 11 s (both of those: 12 atoms, 12 k-points) on 4 vCPUs (Intel Xeon), summing to 35 s.", "PBEsol+U search for the lowest filling of the orbitals, 2 runs (spin-polarised, light settings): 16 s (6 atoms, 24 k-points) and 36 s (12 atoms, 12 k-points) on 4 vCPUs (Intel Xeon).", "PBE0 single point, 2 runs (spin-polarised): 33 s (6 atoms, 96 k-points) and 1.9 min (12 atoms, 48 k-points) on 16 vCPUs (AMD EPYC).", "PBE0 relaxation, 4 runs (spin-polarised): from 18 s (6 atoms, 72 k-points, 2 steps) to 1.9 min (12 atoms, 48 k-points, 9 steps) on 16 vCPUs, summing to 4.4 min.", "r²SCAN single point with band energies, 2 runs (12 atoms, 180 k-points, spin-polarised): 7 s (bands at 66 k-points) and 12 s (bands at 202 k-points) on 16 vCPUs (AMD EPYC).", "PBE0 single point with band energies (12 atoms, 32 k-points, bands at 6 k-points, spin-polarised): 37 s on 16 vCPUs (Intel Xeon).", "Together these used 2.8 vCPU-hours."]}}